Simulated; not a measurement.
{"fragment": "SiH3OC(CH3)(CHC(CH3)(O))", "formula": "SiC5H10O2", "face": "CoSi₂(110)", "about": "Part of a network of reactions for the thermal atomic layer deposition of CoSi2 on itself. The slab was cut from the crystal at rev-vdW-DF2's lattice (a = 5.349 Å), and is 7.6 Å thick, with its lowest 60% of atoms held and Co and Si outermost. In rev-vdW-DF2 its surface energy is 16% above that of the lowest face that was tried, (111), at chemical potentials midway between those of the film's equilibria with its two neighbouring solids. In rev-vdW-DF2's tests of this slab with Cl, CO and an adatom, a finer k-mesh than the energies' moved an energy of adsorption by up to 0.03 eV (1.8%), a wider cell (where the site was the same) by 0.02 eV (1.3%), and more held layers by 0.03 eV (1.8%), where the percentages are of those energies' mean size.", "method": "Plane-wave PAW DFT. rev-vdW-DF2 made the structures and vibrations, from starts that learned potentials proposed, and r²SCAN+rVV10, optB88-vdW and RPBE are single points on those structures. optB88-vdW is close kin to rev-vdW-DF2, so their agreement shows little, and RPBE has no dispersion, so it binds large fragments too weakly. A star marks what is adsorbed. Each fragment is alone in its cell on a clean face, where a film that grows is crowded and rough. Energies are electronic, with no zero-point energy unless they say so. The slab is Co30Si60, with its lowest 54 atoms held, in a cell of 1.21 nm² by 25 Å, with a dipole correction. Its k-mesh is 2×2 shifted for structures and 3×3 shifted for energies, which are extrapolated from a Gaussian smearing of 0.2 eV. Each energy had a search for lower electronic states. rev-vdW-DF2's also tested for a magnet, and the other methods have spin only where it found one. Free molecules and solids were relaxed in rev-vdW-DF2 too, in cells and meshes of their own, and each method has one cutoff for them and the slab. Atoms count as bonded within 1.22 times the sum of their covalent radii plus 0.1 Å, and hollows of different stacking aren't told apart. Wavenumbers are with the slab held still, so by the reduced mass the stretch of a bond to one of its atoms is too low, by up to about half where that atom is much the lighter.", "search": "The learned potential PET-MAD relaxed 112 starts, which were made by bringing the free molecule down onto the face, so a form that lies behind a barrier isn't among them. It then tried 96 changes to the lowest. Another learned potential relaxed 144 more starts. DFT relaxed 5 of the proposed structures.", "known_errors": ["Against 9 binding energies of H, O and small molecules on Ru, Rh and Ir, derived from measurements, the mean absolute error was 0.33 eV (29% of the mean size) in rev-vdW-DF2, 0.49 (43%) in r²SCAN+rVV10, 0.33 (29%) in optB88-vdW and 0.29 (25%) in RPBE. In rev-vdW-DF2, all of them were too strong. RPBE's error is mostly that of NH₃ and two alkanes, which it binds too weakly or not at all. In rev-vdW-DF2, 7 differences between them of over 0.2 eV (0.61 on average) were 25% off, and 100% had the right sign. So rev-vdW-DF2 missed our pass mark (0.2 eV and 25%, with differences under 50% off and 85% right in sign). Trends between faces are barely tested. No measured case had a halogen, a precursor or a large ligand, or was on Mo or a compound.", "A random 75 early fragments were searched again, about three times as hard and from another seed. In rev-vdW-DF2 that found a state over 0.1 eV lower (3% of a mean formation energy) in 6 of them, by at most 0.8 eV. The larger ones among them had had about 50 to 65 starts on PET-MAD, where later ones have 112."], "first_starts_that_became_something_else_on_PET-MAD": {"SiH2OC(CH3)(CHC(CH3)(O))* + H*": 56}, "adsorption_energy_eV": {"reaction": "SiH3OC(CH3)(CHC(CH3)(O))(g) → SiH3OC(CH3)(CHC(CH3)(O))*", "rev-vdW-DF2": -1.84, "r²SCAN+rVV10": -2.04, "optB88-vdW": -1.95, "RPBE": -0.19, "range": "1.85 eV, 123% of their mean size (0.20 eV without RPBE)", "signs": "agree"}, "formation_energy_eV": {"reaction": "5 CH4(g) + 2 H2O(g) + SiH4(g) → SiH3OC(CH3)(CHC(CH3)(O))* + 9 H2(g)", "rev-vdW-DF2": 3.3, "r²SCAN+rVV10": 3.79, "optB88-vdW": 3.05, "RPBE": 6.01, "range": "2.96 eV, 73% of their mean size (0.74 eV without RPBE)", "signs": "agree"}, "desorption": {"about": "Whole, by detailed balance with an ideal gas, assuming that every collision sticks with no barrier, on 15 sites a nm². It may react sooner. The adsorbate's atoms vibrate harmonically on a rigid slab, with imaginary modes and those under 50 cm⁻¹ raised to that, which understates the entropy of what is loosely bound.", "°C": [200, 300, 400], "rev-vdW-DF2_zero_point_change_on_adsorbing_eV": -0.0, "free_energy_of_adsorption_at_10_Pa_eV": {"rev-vdW-DF2": [-0.34, -0.03, 0.27], "r²SCAN+rVV10": [-0.54, -0.23, 0.08], "optB88-vdW": [-0.45, -0.14, 0.17]}, "log10_rate_constant_per_s": {"rev-vdW-DF2": [0.2, 3.5, 5.8], "r²SCAN+rVV10": [-1.9, 1.8, 4.3], "optB88-vdW": [-0.9, 2.6, 5.0], "range": [2.1, 1.7, 1.5]}, "unbound_at_this_structure_or_too_weakly_bound_for_a_rate_in": ["RPBE"]}, "in_rev-vdW-DF2": {"bonded": "C to 1 Si; O to 1 Si; C to 1 Co (×2)", "bonds_to_the_slab_Å": {"C5–Si(s)": [1.94], "O6–Si(s)": [1.69], "C7–Co(s)": [2.23], "C9–Co(s)": [2.32]}, "own_bonds_Å": {"C1–C5": 1.52, "C5–O6": 1.44, "C5–C7": 1.52, "C7–C9": 1.4, "C9–C10": 1.51, "C9–O14": 1.37, "O14–Si15": 1.68, "Si15–H16": 1.48, "Si15–H17": 1.49, "Si15–H18": 1.49}, "bader_charge_e": -1.39, "bader_charges_e": {"C1": 0.03, "C5": -0.1, "O6": -1.29, "C7": -0.12, "C9": 0.47, "C10": 0.02, "O14": -1.37, "Si15": 2.79}, "work_function_eV": {"clean": 5.09, "with_it": 4.44}, "d_band_centre_of_the_bonded_atoms_when_clean_eV": -1.17, "largest_move_of_a_slab_atom_Å": 0.28, "wavenumbers_cm-1": "47 69 95 108 118 155 159 186 206 213 239 263 293 331 361 429 456 487 602 634 673 684 720 802 869 899 907 913 929 953 996 1004 1037 1069 1132 1160 1275 1346 1358 1408 1416 1426 1430 1478 2157 2166 2208 2919 2925 2985 2995 3026 3038 3042", "poses_and_their_eV_above_it_on_the_structures_mesh": [["C to 1 Si; O to 1 Si; C to 1 Co (×2)", 0.0], ["C to 1 Co (×2); O to 1 Si; C to 1 Si; O to 1 Co", 0.03], ["C to 1 Co and 1 Si; O to 2 Si; C to 1 Si (×2); O to 1 Co", 0.3], ["C to 1 Co (×2); O to 1 Si", 0.38]], "structure_Å": "C1 0.00 0.00 2.73; H2 -0.93 -0.57 2.84; H3 0.26 0.45 3.70; H4 0.81 -0.69 2.43; C5 -0.13 1.09 1.68; O6 1.17 1.70 1.51; C7 -1.15 2.18 1.95; H8 -0.70 3.18 2.02; C9 -2.42 2.06 2.53; C10 -3.07 3.24 3.22; H11 -4.16 3.23 3.11; H12 -2.70 4.19 2.82; H13 -2.83 3.19 4.30; O14 -2.86 0.83 2.94; Si15 -4.36 0.42 3.59; H16 -4.36 -1.06 3.59; H17 -5.46 0.98 2.76; H18 -4.45 0.94 4.98; Si(s) -0.78 0.60 -0.08; Si(s) 1.93 1.67 0.00; Co(s) -2.56 2.23 0.22"}, "doubts": ["Some of these results are doubtful; see the notes after them."], "notes_on_the_results": {"doubts": ["In DFT 1 of its 5 starts didn't stay whole, and the lowest of those became SiH2OC(CH3)(CHC(CH3)(O))* + H*, so this minimum may be a high and short-lived one, whose energy is no guide to how strongly the face binds it."]}, "run_times": ["a search for a fragment's poses with the learned potential PET-MAD (108 atoms): 2,123 s on 16 vCPUs (Intel Xeon).", "relaxations with a learned potential, and not DFT (108 atoms): 34 s on one shared H100.", "rev-vdW-DF2 relaxation of a slab, 6 runs (90 to 108 atoms): 25 to 489 s each on 16 vCPUs (AMD EPYC, Intel Xeon).", "rev-vdW-DF2 single point on a slab, with a search for lower electronic states, 4 runs (90 to 108 atoms): 59 to 569 s each on 16 vCPUs (AMD EPYC, Intel Xeon).", "r²SCAN+rVV10 single point on a slab, with a search for lower electronic states, 2 runs (90 to 108 atoms): 132 to 327 s each on 16 vCPUs (AMD EPYC, Intel Xeon).", "optB88-vdW single point on a slab, with a search for lower electronic states, 2 runs (90 to 108 atoms): 53 to 154 s each on 16 vCPUs (AMD EPYC, Intel Xeon).", "RPBE single point on a slab, with a search for lower electronic states, 2 runs (90 to 108 atoms): 38 to 57 s each on 16 vCPUs (AMD EPYC, Intel Xeon).", "rev-vdW-DF2 force constants of an adsorbate by finite differences in the DFT code, 3 runs (108 atoms): 444 to 703 s each on 16 vCPUs (AMD EPYC, Intel Xeon)."]}